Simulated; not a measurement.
{"formula": "EuZn2P2", "space_group": "P-3m1", "property": "sound speeds, the Debye temperature, and rough estimates of the thermal conductivity", "method": {"name": "Christoffel's equation for sound, starting from the crystal as relaxed in rev-vdW-DF2", "program": "VASP 6.6.1", "run_in": "rev-vdW-DF2", "by_quantity": ["Debye temperature, longitudinal speed of sound, transverse speed of sound: rev-vdW-DF2, from the elastic constants"], "in_general": "The elastic constants, from strained cells in the ground state's own method, give the speeds and the Debye temperature. Cahill's model gives the conductivity of a glass, and Slack's formula a rough one for the crystal, with no scattering calculated and the anharmonicity guessed from Poisson's ratio. In our test on 51 measured crystals, with r²SCAN's elastic constants, Slack's was typically off by a factor of 2.6, either way. The ground state's own program gives the stresses. Our own scripts fit the elastic constants to them, and apply the published formulas."}, "values": {"longitudinal_sound_speed_of_a_polycrystal_in_km/s": 4.64, "shear_sound_speed_of_a_polycrystal_in_km/s": 2.67, "Debye_mean_of_the_sound_speeds_in_km/s": 2.95, "highest_sound_speed_in_any_direction_in_km/s": 4.95, "lowest_sound_speed_in_any_direction_in_km/s": 2.36, "acoustic_impedance_of_a_polycrystal_in_MRayl": 27.3, "Debye_temperature_from_the_elastic_constants_in_K": 327, "least_lattice_thermal_conductivity_at_300_K_by_Cahill's_model_in_W/(m_K)": 0.71, "lattice_thermal_conductivity_at_300_K_by_Slack's_formula_in_W/(m_K)": null}, "structure": {"cell": {"a": 4.063, "c": 6.801}, "sites": [["Eu", "1a", 0, 0, 0], ["Zn", "2d", "1/3", "2/3", 0.3638], ["P", "2d", "1/3", "2/3", 0.7346]], "relaxed_in": "rev-vdW-DF2", "starting_structure": "a calculated one from the Materials Project"}, "notes_on_the_results": {"notes": ["Sound, from the elastic constants by VASP's rev-vdW-DF2: in a polycrystal 4.64 km/s lengthwise and 2.67 in shear, from a bulk modulus of 70.8 GPa, a shear modulus of 42.0 GPa and a density of 5.89 g/cm³. Its acoustic impedance is 27.3 MRayl.", "The three waves' speeds in km/s are 4.85, 3.05 and 2.36 along a; 4.45, 2.52 and 2.52 along c. Over all directions they range from 2.36 to 4.95.", "Debye temperature: 327 K, from a mean speed of 2.95 km/s, which is over the single crystal's directions and weights the slowest waves most.", "Cahill's model gives 0.71 W/(m K) at 300 K for the conductivity that its lattice would have as a glass, which is roughly the least that it could have.", "In rev-vdW-DF2 it is a metal, whose electrons carry and scatter heat, so Slack's estimate is left out."]}, "run_times": {"this_calculation": ["The learned potential PET-OMat, finite-difference Hessian to precondition DFT's relaxation, 5 runs (5 atoms): 10 to 12 s each on 4 vCPUs (AMD EPYC), summing to 55 s.", "VASP, rev-vdW-DF2 relaxation in a fixed cell for the elastic constants, 5 runs (5 atoms, 2,890 k-points, spin-polarised): from 7.1 min (2 steps) to 62 min (3 steps) on 16 vCPUs (AMD EPYC), summing to 3.2 h.", "Together these used 51 vCPU-hours."]}}